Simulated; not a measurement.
{"formula": "Ba2Mn2Sb2O", "space_group": "P6_3/mmc", "property": "surface energy and band edges", "of": {"face": "(0 0 0 1)", "terminations": ["BaO, with Mn at 1.97 Å beneath it as cut", "Mn, with Sb at 0.71 Å beneath it as cut"]}, "method": {"name": "r²SCAN+rVV10 on a slab, with HSE06 for the band edges that are marked so", "program": "dft", "known_error": "Magnets with a gap are untested, and on ten faces of other crystals ionisation energies were on average 0.8 eV too low in r²SCAN and 0.4 eV off in HSE06, and up to 1.7 and 1.1 too low."}, "notes": ["The slab was started in the crystal's magnetic order, and no other was tried at the face.", "The moments are sizes, for each element's outermost atoms, however deep those lie. Each is within a sphere whose radius is about 0.4 of its atom's shortest bond, so a change in that bond at the face changes the value by that alone.", "The slab's two sides differ, so its energy and stress are their means, and any pair of numbers is in the order of the terminations.", "The slab's atoms weren't shaken in DFT, so any distortion that orders the orbitals at the face may have been missed. In our tests with a U on six faces whose ions have a choice of orbitals, shaking lowered two surface energies, by 12 and 23%.", "The slab is bare and stoichiometric. A learned potential (PET-OMat) chose its cut and starting positions, from which r²SCAN+rVV10 relaxed it, with its middle held. A reconstruction may have been missed.", "The values leave out spin–orbit coupling.", "The remaining notes are on the crystal's structure and ground state.", "A non-collinear magnetic order, of which none was calculated, may be lower.", "Without a U, the gap in r²SCAN+rVV10 of a compound with moments on an open d shell can be several times too narrow.", "r²SCAN+rVV10 can choose the wrong magnetic order, or give one to a crystal that really has none."], "caution": "Some of these results are doubtful; see the notes after them.", "structure": {"cell": {"a": 4.703, "c": 19.81}, "sites": [["Ba", "2a", 0, 0, 0], ["Ba", "2b", 0, 0, 0.25], ["Mn", "4f", "1/3", "2/3", 0.1506], ["Sb", "4f", "1/3", "2/3", 0.6147], ["O", "2c", "1/3", "2/3", 0.25]], "relaxed_in": "r²SCAN+rVV10", "starting_structure": "a measured one from the Crystallography Open Database", "slab": {"atoms": 56, "thickness_A": 39.6, "surface_cell": {"a": 4.72, "b": 8.12, "gamma": 90.0}}}, "values": {"mean_surface_energy_J_per_m2": 0.88, "ionisation_energy_eV": [1.9, 4.77], "electron_affinity_eV": [0.97, 3.84], "ionisation_energy_hse06_eV": [2.04, 4.87], "electron_affinity_hse06_eV": [0.71, 3.54], "mean_tensile_surface_stress_averaged_over_directions_N_per_m": 1.3, "outer_atoms_move_out_from_slab_middle_A": [{"Ba": -0.01, "O": -0.02}, {"Mn": -0.22}], "moment_within_spheres_of_topmost_atoms_μB": [{"Mn": 3.61}, {"Mn": 4.39}], "their_moment_within_spheres_in_the_crystal_μB": [{"Mn": 3.67}, {"Mn": 3.67}]}, "ground_state": {"method": "r²SCAN+rVV10", "program": "dft", "energy_above_hull_meV_per_atom": 0, "magnetic_order": "antiferromagnetic"}, "notes_on_the_results": {"notes": ["Those differ slightly, which adds to the error of any difference between the runs, and can by itself fail a check.", "The cut breaks 5.2 Mn–O (1.97 Å) bonds per nm², besides 15.7 Ba–Mn (3.35 to 3.36 Å) contacts, for the two new faces together.", "The remaining notes are on the crystal's structure and ground state.", "In its magnetic order, a distortion strains the crystal by up to 0.4% and shifts atoms by up to 0.02 Å, which is averaged out in the structure that is given."]}, "run_times": {"this_property": ["The learned potential PET-OMat, first guess at the structure, which DFT may not use (28 atoms): 10 s on 4 vCPUs (AMD EPYC).", "The learned potential PET-OMat, screening and relaxations of candidate slabs, 2 runs: 2.9 min (at most 162 atoms, 4 faces) and 4.5 min (at most 96 atoms, 9 faces) on 16 vCPUs (AMD EPYC).", "r²SCAN+rVV10 single point, 6 runs (spin-polarised): from 18 s (28 atoms, 30 k-points) to 2.0 min (56 atoms, 24 k-points, cell with vacuum) on 16 vCPUs (AMD EPYC), summing to 5.4 min.", "r²SCAN+rVV10 relaxation in a fixed cell, 2 runs (spin-polarised, cell with vacuum): 32 s (28 atoms, 8 k-points, 5 steps) and 98 s (56 atoms, 15 k-points, 2 steps) on 16 vCPUs (AMD EPYC).", "r²SCAN+rVV10 single point with band energies, 2 runs (spin-polarised): 15 s (28 atoms, 18 k-points, bands at 1 k-point) and 5.2 min (56 atoms, 24 k-points, bands at 22 k-points, cell with vacuum) on 16 vCPUs (AMD EPYC).", "HSE06 single point with band energies (28 atoms, 18 k-points, bands at 2 k-points, spin-polarised): 62 s on 32 vCPUs (AMD EPYC).", "PBEsol+U single point (28 atoms, 6 k-points, spin-polarised): 15 s on 4 vCPUs (AMD EPYC).", "HSE06 single point (28 atoms, 18 k-points, spin-polarised): 9.2 min on 32 vCPUs (AMD EPYC).", "HSE06 single point (28 atoms, 8 k-points, spin-polarised, cell with vacuum): 2.8 min on 16 vCPUs (AMD EPYC).", "Together these used 12 vCPU-hours."]}}